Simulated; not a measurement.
{"formula": "La2Ir3AuGa4", "space_group": "P-4m2", "property": "plasma frequency and Fermi velocity", "method": {"name": "r²SCAN", "program": "The DFT code and BoltzTraP2 26.3.1", "known_error": "In our tests on 28 metals, its plasma frequencies missed the measured ones by 13% in the median and were mostly too high, most of all in the magnets Fe and FeSn, at 1.7 and 2.6 times the measured."}, "notes": ["BoltzTraP2 interpolated the bands from 252 irreducible k-points. The sums over the Fermi surface are at 300 K, without spin–orbit coupling. The plasma frequency is Drude's, unscreened. All electrons are taken to have one mean free path λ, which isn't calculated. Correlations that make electrons heavier are left out."], "values": {"plasma_frequency_eV": 3.87, "rms_fermi_velocity_1e5_m_per_s": 4.07, "resistivity_times_mean_free_path_1e-16_ohm_m2": 14.2, "lowest_plasma_frequency_eV": 2.55, "highest_plasma_frequency_eV": 4.39, "resistivity_times_mean_free_path_along_best_axis_1e-16_ohm_m2": 11.3, "resistivity_times_mean_free_path_along_worst_axis_1e-16_ohm_m2": 30.0}, "structure": {"cell": {"a": 4.246, "c": 10.695}, "sites": [["La", "2g", 0, 0.5, 0.2573], ["Ir", "1a", 0, 0, 0], ["Ir", "2g", 0, 0.5, 0.6314], ["Au", "1b", 0.5, 0.5, 0], ["Ga", "1c", 0.5, 0.5, 0.5], ["Ga", "1d", 0, 0, 0.5], ["Ga", "2g", 0, 0.5, 0.866]], "relaxed_in": "r²SCAN", "starting_structure": "a calculated one from the Alexandria database"}, "ground_state": {"method": "r²SCAN", "program": "dft", "energy_above_hull_meV_per_atom": 56, "magnetic_order": "none"}, "notes_on_the_results": {"notes": ["The plasma frequency is 4.39 eV in the ab plane and 2.55 along c, with a root mean square of 3.87. On their own k-mesh, these sums have 0.67 states per eV and atom at the Fermi level.", "The resistivity times λ is 11.3 × 10⁻¹⁶ Ω m² in the ab plane and 30.0 along c, with a harmonic mean of 14.2."]}, "run_times": {"this_property": ["r²SCAN single point with band energies (10 atoms, 256 k-points, bands at 50 k-points): 35 s on 4 vCPUs (AMD EPYC).", "r²SCAN single point with band energies, 4 runs (10 atoms, 256 k-points): from 10 s (bands at 115 k-points) to 33 s (bands at 320 k-points) on 16 vCPUs (AMD EPYC), summing to 92 s.", "BoltzTraP2, band interpolation and Boltzmann transport, 3 runs (10 atoms, 9 bands): from 3 s (50 irreducible k-points) to 4 s (252 irreducible k-points) on 4 vCPUs (AMD EPYC), summing to 11 s.", "Together these used 28 vCPU-minutes."]}}